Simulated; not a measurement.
{"formula": "UOs3B2", "space_group": "P6/mmm", "property": "orbital make-up of the electronic states", "method": {"name": "r²SCAN, with Löwdin's projections of the states", "program": "our DFT code", "known_error": "In our tests on 61 crystals, our DFT code and VASP agreed within 0.05 eV on a centre and 1 point on a share nine times in ten, but another choice of orbitals often changes a share by 10 to 60% of itself, and typically moves a centre by 0.1 eV, or by 0.3 for an early metal's d and 0.7 for a metal's p."}, "notes": ["Our DFT code projects the states on free atoms' orbitals, made orthogonal by Löwdin's method, and our own script averages over energy, so counts and shares are approximate.", "A shell's centre is the mean energy of the middle 80% of its filled states, over all its element's atoms, and its marks are the means around their 10% and 90% points. Its count includes its share of the bonds, so a formally empty shell has one too.", "Energies are from the Fermi level, and states are counted down to −12 eV, or −17 for U 6d and B 2p. A shell may have gaps between its marks, so its centre is a mean and needn't be a level. Weight in a distant band can pull a mark far out, and the centre too.", "In reality the 5f states of U are much changed by spin–orbit coupling and by correlation, which are left out, so their figures are only a rough guide.", "Densities of states are of both spins, and are converged to about 5%, except beside narrow peaks and in dips. Those at the Fermi level are averaged over about 0.1 eV, so beside a steep edge they take in its tail.", "The rest of the states lies in shells that aren't named, such as most elements' outer s, or in no orbital, as between the atoms. Most metals' empty p shells aren't projected on, so their neighbours' counts and shares take in part of that weight.", "The d shell of U is wide enough to take in part of the neighbours' states, so its weight in the filled states and at the Fermi level can be too high.", "These states are calculated without spin–orbit coupling, which would split Os 5d.", "The remaining notes are on the crystal's structure and ground state.", "A partly filled 5f shell has several states in r²SCAN, and a calculation can end in one that is up to 0.1 eV per atom above the lowest, with another gap and another ranking of the magnetic orders. In our tests, r²SCAN's volumes for metals with moments on uranium ran from 4% too small to 7% too large.", "DFT can miss strong correlation in the 5f bands of uranium, so the real states at the Fermi level may be quite different.", "r²SCAN can give a metal moments that are too large, or that the real one lacks, and can choose the wrong order."], "caution": "The crystal's structure or ground state is in some doubt; see the notes after the results.", "values": {"filled_shells": {"U 6d": {"electrons_per_atom": 2.9, "centre_eV": -3.0, "lower_mark_eV": -7.2, "upper_mark_eV": -0.7}, "U 5f": {"electrons_per_atom": 2.8, "centre_eV": -1.2, "lower_mark_eV": -3.1, "upper_mark_eV": -0.3}, "Os 5d": {"electrons_per_atom": 6.8, "centre_eV": -3.29, "lower_mark_eV": -6.9, "upper_mark_eV": -0.8}, "B 2p": {"electrons_per_atom": 2.5, "centre_eV": -4.68, "lower_mark_eV": -7.5, "upper_mark_eV": -1.6}}, "states_at_the_fermi_level_per_eV_per_atom": 0.4, "mean_states_per_eV_per_atom_in_ranges_from_the_fermi_level": {"−1.5 to 0 eV": 0.92, "−0.3 to 0 eV": 0.52, "0 to 0.3 eV": 0.37, "0 to 1.5 eV": 1.01}, "shares_at_the_fermi_level_percent": {"Os 5d": 52, "U 5f": 34, "U 6d": 6, "B 2p": 3, "the rest": 6}, "states_at_the_fermi_level_per_eV_per_atom_of_its_element": {"U 6d": 0.14, "U 5f": 0.81, "Os 5d": 0.41, "B 2p": 0.036}}, "structure": {"cell": {"a": 5.529, "c": 2.984}, "sites": [["U", "1a", 0, 0, 0], ["Os", "3g", 0.5, 0, 0.5], ["B", "2c", "1/3", "2/3", 0]], "relaxed_in": "r²SCAN", "starting_structure": "a measured one from the Crystallography Open Database"}, "ground_state": {"method": "r²SCAN", "program": "our DFT code", "energy_above_hull_meV_per_atom": 0, "magnetic_order": "antiferromagnetic"}, "notes_on_the_results": {"notes": ["Within 1.5 eV of the Fermi level the density of states, per eV and atom and averaged over about 0.1 eV, is highest (1.68) at the upper end of that range. Within 1.5 eV of the Fermi level it is lowest (0.35) at +0.15 eV.", "The remaining notes are on the crystal's structure and ground state.", "The ground state's moments on uranium are the spins alone, without the orbital moments that spin–orbit coupling brings. The real moments on uranium, and their order, may be quite different, and in many such metals they vanish."]}, "run_times": {"this_property": ["Our DFT code, r²SCAN single point with density of states (12 atoms, 336 k-points, 1,848-point k-mesh for the density of states, spin-polarised): 88 s on 16 vCPUs (AMD EPYC)."]}}